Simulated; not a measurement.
{"formula": "ZnInON", "space_group": "Pmc2_1", "property": "Seebeck coefficient against doping and temperature", "of": {"carriers": "holes"}, "method": {"name": "Boltzmann equation at a constant relaxation time, on r²SCAN's bands with spin–orbit coupling", "program": "The DFT code and BoltzTraP2 26.3.1", "known_error": "In our tests on 18 doped crystals with gaps under 1 eV in r²SCAN, it missed 76 measured coefficients by 24 μV/K in the median, and nine in ten by under 100."}, "notes": ["BoltzTraP2 interpolated the bands from 386 k-points that symmetry leaves distinct, and misses further points near the edges by about 1 meV.", "The undoped values hang on the gap, and the coefficient above all on the assumption that electrons and holes have the same relaxation time.", "Each mass is that of one parabolic band with as many holes and the same conductivity or Seebeck coefficient. Those are of the holes alone, and count the undoped crystal's own among them.", "While one sign of carrier conducts, the coefficient depends on how the relaxation time changes with energy, and not on its length. The second set of values has scattering in proportion to the density of states, which in doped crystals missed measurements by more, nearly always falling short, and sometimes had the wrong sign.", "Doping only moves the Fermi level in the static crystal's bands, which is crude at 10²¹ per cm³. Phonon drag and polarons are left out, and whether the crystal can be so doped or so heated isn't calculated.", "The remaining notes are on the crystal's structure and ground state.", "The gap of an oxide of Zn, Cd, In or tetravalent Sn in r²SCAN is often half the real one."], "caution": "Some of these results are doubtful; see the notes after them.", "values": {"net_doping_per_cm3": [1e+18, 1e+19, 1e+20, 1e+21], "seebeck_coefficient_microvolt_per_K": {"300 K": [374, 416, 223, 69], "600 K": [-99, 137, 298, 135], "900 K": [-84, -37, 276, 181]}, "seebeck_coefficient_with_scattering_by_density_of_states_microvolt_per_K": {"300 K": [-379, -81, 188, 25], "600 K": [-118, -185, -202, 62], "900 K": [-78, -97, -188, -20]}, "seebeck_coefficient_by_axis_microvolt_per_K": {"a": {"300 K": [499, 417, 222, 64], "600 K": [13, 294, 299, 130], "900 K": [14, 103, 321, 177]}, "b": {"300 K": [-296, 380, 261, 181], "600 K": [-183, -182, 330, 223], "900 K": [-147, -152, 85, 239]}, "c": {"300 K": [98, 414, 228, 66], "600 K": [-171, -82, 275, 126], "900 K": [-146, -142, 125, 174]}}, "conductivity_over_relaxation_time_1e18_per_ohm_m_s": {"300 K": [0.041, 0.31, 3.0, 24], "600 K": [0.71, 0.53, 2.6, 22], "900 K": [2.1, 1.8, 2.6, 20]}, "conductivity_over_relaxation_time_by_axis_1e18_per_ohm_m_s": {"a": {"300 K": [0.095, 0.83, 8.1, 61], "600 K": [0.87, 1.0, 6.7, 56], "900 K": [2.4, 2.4, 6.1, 51]}, "b": {"300 K": [0.011, 0.017, 0.15, 2.6], "600 K": [0.65, 0.29, 0.29, 3.8], "900 K": [2.0, 1.5, 0.73, 4.3]}, "c": {"300 K": [0.016, 0.082, 0.8, 6.7], "600 K": [0.6, 0.3, 0.72, 5.9], "900 K": [1.9, 1.5, 0.92, 5.3]}}, "undoped_seebeck_coefficient_microvolt_per_K": {"300 K": -219, "600 K": -114, "900 K": -88}, "undoped_seebeck_coefficient_with_scattering_by_density_of_states_microvolt_per_K": {"300 K": -236, "600 K": -108, "900 K": -76}, "undoped_seebeck_coefficient_by_axis_microvolt_per_K": {"a": {"300 K": -116, "600 K": -22, "900 K": 5}, "b": {"300 K": -299, "600 K": -176, "900 K": -145}, "c": {"300 K": -281, "600 K": -169, "900 K": -145}}, "undoped_conductivity_over_relaxation_time_1e18_per_ohm_m_s": {"300 K": 0.06, "600 K": 0.78, "900 K": 2.2}, "undoped_conductivity_over_relaxation_time_by_axis_1e18_per_ohm_m_s": {"a": {"300 K": 0.075, "600 K": 0.92, "900 K": 2.5}, "b": {"300 K": 0.057, "600 K": 0.75, "900 K": 2.1}, "c": {"300 K": 0.049, "600 K": 0.68, "900 K": 2.0}}, "undoped_carriers_of_each_sign_per_cm3": {"300 K": 1.4e+17, "600 K": 2.6e+18, "900 K": 9.5e+18}, "fermi_level_below_the_valence_band_top_eV": {"300 K": [-0.12, -0.07, 0.0, 0.12], "600 K": [-0.24, -0.18, -0.06, 0.1], "900 K": [-0.33, -0.29, -0.15, 0.06]}, "conductivity_mass_in_electron_masses": {"300 K": [0.92, 0.92, 0.94, 1.2], "600 K": [1.1, 1.1, 1.1, 1.3], "900 K": [1.3, 1.3, 1.3, 1.4]}, "seebeck_mass_in_electron_masses": {"300 K": [2.6, 2.6, 2.5, 2.4], "600 K": [2.5, 2.5, 2.5, 2.6], "900 K": [2.6, 2.6, 2.6, 2.7]}, "highest_power_factor_over_relaxation_time_1e10_W_per_m_K2_s": {"300 K": 16, "600 K": 40, "900 K": 66}, "doping_at_that_power_factor_per_cm3": {"300 K": 2e+20, "600 K": 1e+21, "900 K": 1e+21}, "seebeck_coefficient_at_that_power_factor_microvolt_per_K": {"300 K": 169, "600 K": 135, "900 K": 181}, "gap_of_these_bands_eV": 0.2}, "structure": {"cell": {"a": 3.453, "b": 5.809, "c": 5.452}, "sites": [["Zn", "2a", 0, 0.1772, 0], ["In", "2b", 0.5, 0.332, 0.4863], ["O", "2a", 0, 0.1568, 0.619], ["N", "2b", 0.5, 0.3168, 0.0973]], "relaxed_in": "r²SCAN", "starting_structure": "a calculated one from the Open Quantum Materials Database"}, "ground_state": {"method": "r²SCAN", "program": "dft", "energy_above_hull_meV_per_atom": 51, "magnetic_order": "none"}, "notes_on_the_results": {"notes": ["The undoped crystal's own electrons and holes change the coefficient by 10 μV/K or more up to 10¹⁸ per cm³ at 300 K, up to 10¹⁹ at 600 K and up to 10²⁰ at 900 K, and the second set's often at heavier doping and lower temperature too. Those values, of which some even have their sign reversed, hang on the gap, and on giving electrons and holes the same relaxation time. r²SCAN usually makes a gap too narrow. HSE06 gives these bands a gap of 1.10 eV.", "The bands have a gap of 0.20 eV, against a gap of 0.20 eV without spin–orbit coupling.", "Within 0.3 eV of their top, the valence bands have maxima at a point near k = (0, 0.21, 0) (2 valleys, in one spin–orbit branch), at Γ (one valley, in one spin–orbit branch, 0.01 eV lower), at Γ (one valley, 0.13 eV lower), at Γ (one valley, 0.16 eV lower) and further off at other points. Here k is in the reciprocal axes of the conventional cell. Valleys with a barrier of under 15 meV between them count as one. Where the coupling parts the spins, a valley that is named for a point may lie beside it.", "The values without an axis are for grains of all orientations side by side. It can conduct under 5% as well along b as it does at best, so the coefficient there is of little use, and a few carriers of the other sign can set it.", "The highest power factor is sought among the dopings of 10¹⁷ to 10²¹ per cm³ that give the coefficient the carriers' own sign, and leave the Fermi level within 0.5 eV of the gap. At 600 and 900 K it is still rising at one of those limits."]}, "run_times": {"this_property": ["r²SCAN+SOC single point with band energies, 4 runs (8 atoms, 168 k-points): from 6 s (bands at 25 k-points) to 46 s (bands at 203 k-points) on 16 vCPUs, summing to 70 s.", "BoltzTraP2, band interpolation and Boltzmann transport (8 atoms, 12 bands, 386 irreducible k-points): 25 s on 4 vCPUs (Intel Xeon).", "BoltzTraP2, band interpolation and search for valleys (8 atoms, 12 bands, 386 irreducible k-points): 28 s on 4 vCPUs (Intel Xeon).", "Together these used 22 vCPU-minutes."]}}